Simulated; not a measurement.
{"step": "O2* → 2 O*", "covered_by": "(Cp)*, 3 in the cell, or 1.9 a nm²", "abbreviations": {"Cp": "cyclopentadienyl, C5H5"}, "face": "Ru(0001)", "about": "Part of a network of reactions for the thermal atomic layer deposition of Ru on itself. The slab was cut from the crystal at rev-vdW-DF2's lattice (a = 2.711, c = 4.276 Å), and is 6.4 Å thick, with its lowest 50% of atoms held. In rev-vdW-DF2's tests of this slab with Cl, CO and an adatom, a finer k-mesh than the energies' moved an energy of adsorption by up to 0.01 eV (0.5%), a wider cell (where the site was the same) by 0.01 eV (0.6%), and more held layers by 0.07 eV (3.3%), where the percentages are of those energies' mean size.", "method": "Plane-wave PAW DFT in our DFT code. rev-vdW-DF2 made the structures and vibrations, from starts that learned potentials proposed, and r²SCAN+rVV10, optB88-vdW and RPBE are single points on those structures. optB88-vdW is close kin to rev-vdW-DF2, so their agreement shows little. RPBE has no dispersion, so it binds large fragments too weakly, to the slab and to each other. A star marks what is adsorbed. Energies are electronic, with no zero-point energy unless they say so. PET-MAD ran with D3 dispersion. The slab is Ru100, with its lowest 50 atoms held, in a cell of 1.59 nm² by 22.5 Å, with a dipole correction. Its k-mesh is 2×2 shifted for structures and 3×3 shifted for energies, which are extrapolated from a Gaussian smearing of 0.2 eV. Each energy had a search for lower electronic states. rev-vdW-DF2's also tested for a magnet, and the other methods have spin only where it found one. In a bond or a structure the slab's atoms are marked (s) and the layer's (l), and z is from the slab's highest atom under the layer alone. Atoms count as bonded within 1.22 times the sum of their covalent radii plus 0.1 Å, and hollows of different stacking aren't told apart. Wavenumbers are with the slab held still, so by the reduced mass the stretch of a bond to one of its atoms is too low, by up to about half where that atom is much the lighter. The layer is held still too, so the stretch of a heavy atom's bond to one of its light atoms can be several times too low. The layer's copies are spectators, and whatever the equation names is added to them. Every structure has that same count, which stay whole on the slab but are arranged anew, and its energy is taken against the layer alone, as its own search arranged it, which needn't be the lowest way. What is added can squeeze the spectators into the rest of a small cell, which can cost more than on a wide face at this coverage. Only a metal atom that is added, bare or in a complex, may bond to spectators, and not if one of its ligands is their like. Any other bond to one counts as another species, and so as another step. Whether such a layer would form, or last at a process's temperature, isn't tested here. Each reactant and product is at its lowest found, in a cell of its own with the whole layer. But O2* was sought by landing the free molecule, so a lower form may lie behind a barrier. A path may pass through such a form, and the values still count from the given one.", "the_layer_alone_in_rev-vdW-DF2": {"copies_by_their_bonds": {"C to 1 Ru (×5)": 3}}, "search": "The learned potential PET-MAD began 18 scans and 40 guesses with the bonds half made, tried tops in 112 further arrangements of the spectators, and refined the lowest. DFT tried 4 of its lowest paths, and a lower one may exist. Moves between sites, of the spectators too, are taken to be faster than the step.", "known_errors": ["Against 15 barriers of small molecules on Ru, Rh, Ir and NiAl, derived from measurements (three are those of functionals that match molecular beams, one of them RPBE), the mean absolute error was 0.41 eV (46% of the mean size) in rev-vdW-DF2, 0.50 (55%) in r²SCAN+rVV10, 0.35 (39%) in optB88-vdW and 0.16 (18%) in RPBE. On average rev-vdW-DF2 put the 7 from the gas 0.56 eV (77%) too low, the 5 splittings on the surface 0.29 eV (31%) too low and the 3 recombinations 0.28 eV (22%) too high. In rev-vdW-DF2, 29 differences between them of over 0.2 eV (0.87 on average) were 58% off, and 86% had the right sign. So rev-vdW-DF2 missed our pass mark (0.2 eV and 25%, with differences under 50% off and 85% right in sign). RPBE met it. Trends between faces are barely tested. No measured case had a halogen, a precursor or a large ligand, or was on Mo or a silicide.", "That check is of clean faces. Among spectators only two values were checked, water's binding among O on Ru and CO's barrier to burning among O on Rh (with 0.44 of a layer, against the measured 0.5), and the mean absolute error was 0.18 eV (20% of the mean size) in rev-vdW-DF2, 0.33 (37%) in r²SCAN+rVV10, 0.18 (21%) in optB88-vdW and 0.27 (30%) in RPBE. These are too few for a pass.", "A lower arrangement may exist. A fragment that is no step's reactant has seldom had such a start.", "Of 161 random states and tops on covered faces, a search twice as long from another seed found one lower by over 0.1 eV for 29 (18%), by 1.12 eV at most, and only a higher one for 25. It found one for 1 of the 2 that had none.", "In 14 random cases with no spin in the narrower cells, VASP's r²SCAN+rVV10 gave the saddles' heights over their two ends within 0.008 eV of this program's on average (1.0% of their mean size), and 0.04 eV at worst."], "outcome": "The top is a saddle that was converged on DFT's forces, with a negative curvature along its mode. DFT relaxations from its two sides gave the structures before and after it. Those could stop at 0.05 eV/Å, so either may be a shelf and no true minimum. The saddle's mode hardly changes the reacting O–O distance, so it's mainly another motion, such as a turn, a slide or an approach to the slab.", "top_above_the_reactants_eV": {"covered": {"rev-vdW-DF2": 0.19, "r²SCAN+rVV10": 0.21, "optB88-vdW": 0.19, "RPBE": 0.18, "range": "0.03 eV, 16% of their mean size (0.02 eV without RPBE)"}}, "top_above_the_free_molecule_eV": {"covered": {"rev-vdW-DF2": -2.2, "r²SCAN+rVV10": -2.16, "optB88-vdW": -2.27, "RPBE": -1.38, "range": "0.89 eV, 44% of their mean size (0.11 eV without RPBE)", "signs": "agree"}}, "top_above_the_products_eV": {"covered": {"rev-vdW-DF2": 3.79, "r²SCAN+rVV10": 4.1, "optB88-vdW": 3.77, "RPBE": 3.47, "range": "0.63 eV, 17% of their mean size (0.33 eV without RPBE)"}}, "reaction_energy_eV": {"covered": {"rev-vdW-DF2": -3.6, "r²SCAN+rVV10": -3.89, "optB88-vdW": -3.59, "RPBE": -3.28, "range": "0.61 eV, 17% of their mean size (0.30 eV without RPBE)", "signs": "agree"}}, "rates": {"about": "By transition-state theory, at kT/h over the highest in free energy of the top and the two sides, with no tunnelling, diffusion or count of equivalent paths. Where two fragments meet, a constant is per site, and is to be multiplied by both coverages. The adsorbate's atoms vibrate harmonically on a rigid slab, with imaginary modes and those under 50 cm⁻¹ raised to that, which understates the entropy of what is loosely bound. They leave out the layer's own vibrations and the entropy of its arrangements.", "°C": [200, 300, 400], "forward": {"rev-vdW-DF2_zero_point_change_to_the_top_eV": -0.01, "rev-vdW-DF2_prefactor_over_the_top_at_300_°C_per_s": "2.9e+12", "log10_rate_constant_per_s": {"rev-vdW-DF2": [10.5, 10.8, 11.1], "r²SCAN+rVV10": [10.3, 10.7, 11.0], "optB88-vdW": [10.6, 10.9, 11.1], "RPBE": [10.6, 10.9, 11.2], "range": [0.3, 0.2, 0.2], "range_without_RPBE": [0.3, 0.2, 0.1]}}, "backward": {"rev-vdW-DF2_zero_point_change_to_the_top_eV": -0.04, "rev-vdW-DF2_prefactor_over_the_top_at_300_°C_per_s": "2.1e+13", "log10_rate_constant_per_s": {"rev-vdW-DF2": [-26.7, -19.7, -14.7], "r²SCAN+rVV10": [-30.0, -22.4, -17.0], "optB88-vdW": [-26.5, -19.5, -14.6], "RPBE": [-23.3, -16.8, -12.3], "range": [6.7, 5.6, 4.7], "range_without_RPBE": [3.5, 2.9, 2.4]}}, "from_the_gas": {"about": "Of an ideal gas that is trapped at every collision, and then either leaves or takes this step, on 15 sites a nm². It assumes a free way to where the path begins, which may be a ready hole in the layer, so the real chance may be orders of magnitude lower.", "collisions_per_site_and_s_at_10_Pa": [14000.0, 13000.0, 12000.0], "log10_chance_per_collision_if_the_way_in_is_free": {"rev-vdW-DF2": [0.0, 0.0, 0.0], "r²SCAN+rVV10": [0.0, 0.0, 0.0], "optB88-vdW": [0.0, 0.0, 0.0], "RPBE": [0.0, 0.0, 0.0], "range": [0.0, 0.0, 0.0], "range_without_RPBE": [0.0, 0.0, 0.0]}}}, "in_rev-vdW-DF2": {"apart": {"O2*": "O to 1 Ru (×2)", "O*": "O to 3 Ru"}, "along_the_path": {"before": {"eV_against_the_top_on_the_structures_mesh": -0.01, "parting_O1–O2_Å": 1.44, "bonded": "O to 1 Ru (×2)"}, "top": {"eV_against_the_top_on_the_structures_mesh": 0.0, "parting_O1–O2_Å": 1.45, "bonded": "O to 1 Ru (×2)"}, "after": {"eV_against_the_top_on_the_structures_mesh": -3.17, "parting_O1–O2_Å": 2.89, "bonded": "O to 3 Ru (×2)"}}, "at_the_top": {"bonds_to_the_slab_Å": {"O1–Ru(s)": [1.96], "O2–Ru(s)": [1.99]}, "own_bonds_Å": {"O1–O2": 1.45}, "bader_charge_e": -0.91, "bader_charges_e": {"O1": -0.45, "O2": -0.46}, "work_function_eV": {"the_layer_alone": 3.97, "with_it": 4.14}, "wavenumbers_cm-1": "81i 113 227 404 494 607", "to_the_nearest_spectators_Å": ["O1–H(l) 2.43", "O2–H(l) 2.55", "O1–H(l) 3.91"], "structure_Å": "O1 0.00 0.00 1.84; O2 -0.52 -1.36 1.79; Ru(s) 0.12 0.63 -0.02; Ru(s) -1.18 -1.68 -0.06; H(l) -1.69 1.63 2.45; H(l) -1.78 -3.44 2.55; H(l) 3.14 2.23 2.53"}}, "notes": ["On the clean face's lowest proposed path DFT found no saddle, as it only falls towards the products, so there is no top to compare.", "Some of the clean face's values are from a cell of another width."], "doubts": ["The barrier to getting through the layer from the gas has no estimate here, and may be what limits this step.", "Some of these results are doubtful; see the notes after them."], "notes_on_the_results": {"doubts": ["In rev-vdW-DF2 3 of 4 starts of O2* didn't stay as they were. The lowest of those became 2 O*, 2.99 eV below the given state, which may be short-lived."]}, "run_times": ["a search for a fragment's layers with the learned potential PET-MAD (180 atoms): 3,117 s on 16 vCPUs (AMD EPYC).", "anneals by molecular dynamics, and relaxations with a learned potential, and not DFT (130 atoms): 112 s on one shared H100.", "relaxations with a learned potential, and not DFT (130 atoms): 1 s on one shared H100.", "rev-vdW-DF2 relaxation of a slab in our DFT code, 4 runs (130 atoms): 353 to 556 s each on 16 vCPUs (AMD EPYC).", "rev-vdW-DF2 single point on a slab in our DFT code, with a search for lower electronic states, 4 runs (130 to 132 atoms): 76 to 1,208 s each on 16 vCPUs (AMD EPYC).", "a search for a fragment's poses with the learned potential PET-MAD (102 atoms): 189 s on 16 vCPUs (AMD EPYC).", "a search for a step's saddles with the learned potential PET-MAD, 2 runs (102 to 132 atoms): 743 to 3,397 s each on 16 vCPUs (AMD EPYC, Intel Xeon).", "a search for a fragment's poses among spectators with the learned potential PET-MAD (132 atoms): 750 s on 16 vCPUs (Intel Xeon).", "rev-vdW-DF2 search for a saddle and its ends in our DFT code, with the learned potential PET-MAD choosing the steps (132 atoms): 1,883 s on 16 vCPUs (AMD EPYC).", "r²SCAN+rVV10 single point on a slab in our DFT code, with a search for lower electronic states, 2 runs (130 to 132 atoms): 433 to 847 s each on 16 vCPUs (AMD EPYC, Intel Xeon).", "optB88-vdW single point on a slab in our DFT code, with a search for lower electronic states, 2 runs (130 to 132 atoms): 132 to 187 s each on 16 vCPUs (AMD EPYC, Intel Xeon).", "RPBE single point on a slab in our DFT code, with a search for lower electronic states, 2 runs (130 to 132 atoms): 126 to 204 s each on 16 vCPUs (AMD EPYC, Intel Xeon).", "rev-vdW-DF2 force constants of an adsorbate by finite differences in our DFT code (132 atoms): 969 s on 16 vCPUs (Intel Xeon)."]}